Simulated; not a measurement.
{"title": "Selective deposition: the packing of a layer of SiMe₃(NEt₂) [(diethylamino)trimethylsilane] on methylated amorphous SiO₂ (a model of SiOCH), with 2.8 Si–CH₃ and 1.4 OH per nm²", "series": [{"series": "Selective deposition: a layer of SiMe₃(NEt₂) [(diethylamino)trimethylsilane] on each surface", "what_changes": "the surface"}, {"series": "Selective deposition: a layer of each inhibitor on methylated amorphous SiO₂ (a model of SiOCH), with 2.8 Si–CH₃ and 1.4 OH per nm²", "what_changes": "the inhibitor"}], "layer": "a layer of SiC₃H₉ from SiMe₃(NEt₂), held by Si–O bonds, in place of some of the face's H", "equation": "SiMe₃(NEt₂) + H* → SiC₃H₉* + C₄H₁₁N", "notation": "A star marks what is bound to the surface.", "method": {"slab": "The slab was cut from a glass that the learned potential PET-MAD-S 1.6 quenched from the melt, and that r²SCAN+rVV10 relaxed to zero stress. Its lower part is held, and the cut bonds there are capped with H or OH. That potential chose which silanols to condense, and CH₃ then took the place of four of the six OH that were left. One OH lies in the open, and the other is sheltered, on a Si that also bears a CH₃. r²SCAN+rVV10 relaxed that, and found none of a learned potential's annealed forms lower. For this record DFT relaxed all but the 34 held atoms of the slab's 109 (Si₂₉C₄H₂₀O₅₆), in a periodic cell of 12.05 by 12.04 Å at 91° (1.45 nm²) that is 27.5 Å high.", "dft": "Plane-wave PAW DFT, with a cutoff of 540 eV (around which the plane waves fade out), the Γ point alone, Gaussian smearing of 0.01 eV and a dipole correction. Each gas is one molecule in a box, at the same cutoff. Structures were converged on r²SCAN+rVV10's own forces, nearly always to 0.04 eV/Å, and to 0.1 unless a doubt says otherwise, by our optimiser, in which a learned potential only chooses the next point. Each energy is then a single point with a search for lower electronic states, magnetic ones included. The values in HSE06-D3(BJ), optB88-vdW, rev-vdW-DF2 and ωB97M-V are such single points on r²SCAN+rVV10's structures, and not those methods' own minima or saddles.", "form": "Its form is the product of a first reaction on the clean face: exchange of its NEt₂ with the face's O–H.", "search": "Molecules were added one at a time, from 187 starts in all, which the potential PET-MAD (PET-MAD-S 1.6, learned from r²SCAN without spin), with D3(BJ) added, relaxed and ranked. In that search each took the lowest site that was left, and the earlier ones kept theirs, though DFT may have preferred other sites at each coverage. The best were also annealed from 450 K with a second learned potential. At each listed coverage DFT took a few steps from the best few of each search, and relaxed the lowest. A lower packing may exist.", "lower_forms": "In r²SCAN+rVV10, a start from the face's shape under a tert-butyl inhibitor found the cell with 2 molecules 0.43 eV lower. DFT relaxed each such form, in which molecules or protons have moved, and perhaps some of the face's own atoms and bonds. The energies below are the lowest forms', but the structures, their other properties and the run times are the first search's."}, "known_errors": ["This method's transition states missed our check against measurements: r²SCAN+rVV10 put 18 of 19, mostly of small molecules on silicon and metals, lower against the gas than experiments do, and was off by 0.38 eV on average (76% of their mean size, or 3.7 decades in a rate at 250 °C), and rev-vdW-DF2 by 0.30 eV (59%). A second check judged r²SCAN+rVV10's mean errors by pass marks that we fixed beforehand. Its measurements are mostly of small molecules, and its desorptions mostly of weakly bound ones, near 200 K. The 55 free-energy barriers to desorption from metals were 22% off, mostly too high, which passes, but is no better than guessing one value for all (rev-vdW-DF2 was 30% off, mostly too low, and misses). Without Au and Ag r²SCAN+rVV10's error is 32%, which would miss. The 31 on bare oxides and graphite were 18% off, which passes (rev-vdW-DF2 was 29% off, and misses). The 20 prefactors of desorption were 1.5 decades off, mostly too high, which only just passes, but is no better than guessing one value for all. The 16 free-energy barriers to a first reaction on metals were 26% off, mostly too low, which misses (rev-vdW-DF2 was 26% off, mostly too low, and misses). The 14 free-energy barriers to a layer's decomposition on metals were 51% off, mostly too high, which misses, and is no better than guessing one value for all (rev-vdW-DF2 was 50% off, and misses). The worst was four times too high, in a perfect layer that left its fragments no free site, and 3 more layers gave no value. The 10 chances that a precursor reacts at a collision were 4.2 decades off, too high in 8, which misses, and is no better than guessing one value for all (rev-vdW-DF2 was 4.0 decades off, too high in 8, and misses). About half of those references are our estimates from the dose that saturates a face, whereas the calculation is for its best site. The 12 chances that H₂ or CH₄ reacts at a collision with a metal were 1.6 decades off, too high in 12, which passes (rev-vdW-DF2 was 1.0 decades off, too high in 10, and passes). The 43 full layers' densities were 27% off, which misses. On metals the outcome was right for 42 of 43 molecules that react on heating, and 18 of 27 that leave whole, which misses. Another 5 of its slowest cases hadn't ended. No rate was checked for a precursor of Mo, Ru or Hf, on a native oxide, or for any precursor on a layer.", "Of 30 random early layers that were searched again, twice as hard and from another seed, 28 (nine on conductors) were compared in r²SCAN+rVV10, as the other two had since been given another form. The full layer's count changed in 10 (36%), by one molecule in seven and by two in three, so its density is rough. At the same coverage the mean energy of adding moved by 0.05 eV on average (4% of its mean size), either way. The first molecule's moved by over 0.1 eV in five, and by 0.69 eV (32%) at most.", "This is one patch of 1.5 nm² of one glass, whose sites differ from each other and from other patches'. It has strained small rings, and hollows about 5 Å deep. Its methyls are all on top, where a real low-k film also has them inside, and often pores.", "Every molecule takes one form, that of the first on the clean face, and counts only if it lies about as close to the face as that. Later reactions, such as further bonds to the face or cross-links, are left out, as are the barriers to adding each molecule. The cell holds a whole number of molecules, so the density comes in steps of 0.69 per nm². A real layer has disorder and gaps that so small a cell can't show.", "Energies are electronic ones, extrapolated to no smearing, with no zero-point, thermal or entropy terms and no spin–orbit coupling. They hold for this slab and coverage, and the slab's size wasn't varied for this case.", "These are calculated steps on ideal slabs, and no forecast of whether or where a film grows, even where the methods agree. A rule that we built on such steps called 22 of 50 published cases of selective deposition rightly (44%), where always saying “no selectivity” gets 25.", "The SiOCH slab may not be in its lowest form. "], "doubts": ["Some of these results are doubtful; see the notes after them."], "coverages": {"about": "An energy of adding is the equation's, for each molecule that was added since the row before, and is negative where that is favourable. Heights are those of each molecule's top atom above the clean face's four highest heavy atoms. The hidden share and the widest opening (a circle's diameter) are of the molecules' van der Waals spheres, seen from straight above. The spacing is the mean distance to the nearest molecule's foot. Charges are Bader's, for each molecule's largest fragment. All but the energies are r²SCAN+rVV10's.", "in_order": [{"molecules": 0, "per_nm2": 0.0, "protons_on_the_face": {"O–H": 2}, "dipole_e_Å": -0.13, "levels_from_the_vacuum_eV": {"highest_filled": -7.73, "lowest_empty": -1.43}}, {"molecules": 1, "per_nm2": 0.7, "is": "the full layer", "energy_of_adding_eV": {"r²SCAN+rVV10": -1.06, "rev-vdW-DF2": -1.0, "optB88-vdW": -1.11, "HSE06-D3(BJ)": -1.13, "ωB97M-V": -1.06}, "bonds_to_the_face": {"Si–O": {"for_each_molecule": 1.0, "mean_Å": 1.66}}, "heights_Å": [3.5], "spacing_Å": 12.0, "hidden_share": 0.22, "widest_opening_Å": 10.1, "charge_e": 0.87, "protons_on_the_face": {"O–H": 1}, "dipole_e_Å": 0.04, "levels_from_the_vacuum_eV": {"highest_filled": -7.04, "lowest_empty": -1.2}}, {"molecules": 2, "per_nm2": 1.4, "is": "one more than the full layer", "bonds_to_the_face": {"Si–O": {"for_each_molecule": 1.0, "mean_Å": 1.67}}, "heights_Å": [3.3, 3.4], "spacing_Å": 6.1, "hidden_share": 0.43, "widest_opening_Å": 5.7, "charge_e": 0.86, "dipole_e_Å": 0.25, "levels_from_the_vacuum_eV": {"highest_filled": -6.9, "lowest_empty": -0.97}}]}, "full_layer": {"criterion": "By our own criterion the layer is full once further molecules would each gain over 0.5 eV less than the first, on average. That is the least limit that we use.", "molecules": 1, "per_nm2": 0.7, "count_by_each_method_among_the_listed_coverages": {"r²SCAN+rVV10": 1, "rev-vdW-DF2": 1, "optB88-vdW": 1, "HSE06-D3(BJ)": 1, "ωB97M-V": 1}}, "values": [{"quantity": "the energy of adding the first molecule", "eV": {"r²SCAN+rVV10": -1.06, "rev-vdW-DF2": -1.0, "optB88-vdW": -1.11, "HSE06-D3(BJ)": -1.13, "ωB97M-V": -1.06}, "agreement": "The slab's 5 methods with dispersion agree on the sign, and span 0.13 eV, or 12% of r²SCAN+rVV10's value."}], "structure": {"about": "The full layer as r²SCAN+rVV10 relaxed it, in Å, without the hydrogens on carbon. The vacuum lies along +z.", "cell_in_the_plane": [[12.05, 0.0], [-0.18, 12.04]], "molecules": ["Si 11.51 0.29 17.31; C 11.07 1.66 18.49; C 10.40 -1.18 17.54; C 13.30 -0.18 17.46"], "atoms_of_the_face_that_they_are_bonded_to": "O 11.28 0.88 15.78"}, "notes_on_the_results": {"doubts": ["The layer that we call full hides 22% of the face, not counting the face's own groups, and has an opening 10.1 Å wide. One more molecule can be added, and only our criterion on its energy stops the layer there."]}, "run_times": ["search for a layer's packing with the learned potential PET-MAD and D3(BJ), 3 runs (122 to 148 atoms): 2 to 291 s each on 32 vCPUs (AMD EPYC).", "r²SCAN+rVV10 relaxation, with the learned potential PET-MAD choosing the steps, 2 runs (109 atoms): 27 to 90 s each on 16 vCPUs (AMD EPYC, Intel Xeon).", "r²SCAN+rVV10 single point, with a search for lower electronic states, 4 runs (109 to 133 atoms): 56 to 69 s each on 16 vCPUs (AMD EPYC, Intel Xeon).", "anneals by molecular dynamics, and relaxations with a learned potential, and not DFT, 2 runs (121 to 133 atoms): 107 to 134 s each on one shared H100.", "r²SCAN+rVV10 start of a relaxation, with the learned potential PET-MAD choosing the steps, 8 runs (121 to 133 atoms): 30 to 81 s each on 16 vCPUs (AMD EPYC, Intel Xeon).", "r²SCAN+rVV10 relaxation of a molecule in the DFT code, with the learned potential PET-MAD choosing the steps, 2 runs (16 to 28 atoms): 62 to 95 s each on 8 vCPUs (Intel Xeon).", "r²SCAN+rVV10 single point of a molecule in the DFT code, with a search for lower electronic states, 2 runs (16 to 28 atoms): 89 to 124 s each on 8 vCPUs (Intel Xeon).", "rev-vdW-DF2 single point, with a search for lower electronic states, 4 runs (109 to 133 atoms): 33 to 48 s each on 16 vCPUs (AMD EPYC).", "optB88-vdW single point, with a search for lower electronic states, 4 runs (109 to 133 atoms): 34 to 49 s each on 16 vCPUs (AMD EPYC, Intel Xeon).", "HSE06-D3(BJ) single point, with a search for lower electronic states, 4 runs (109 to 133 atoms): 14 to 16 s each on one H100.", "ωB97M-V single point, with a search for lower electronic states (109 atoms): 34 s on one H200.", "ωB97M-V single point, with a search for lower electronic states, 2 runs (109 to 121 atoms): 32 to 33 s each on one H100.", "ωB97M-V single point, with a search for lower electronic states (133 atoms): 473 s on 16 vCPUs (AMD EPYC).", "rev-vdW-DF2 single point of a molecule in the DFT code, with a search for lower electronic states, 2 runs (16 to 28 atoms): 19 to 27 s each on 8 vCPUs (AMD EPYC).", "optB88-vdW single point of a molecule in the DFT code, with a search for lower electronic states, 2 runs (16 to 28 atoms): 20 to 53 s each on 8 vCPUs (AMD EPYC).", "HSE06-D3(BJ) single point of a molecule in the DFT code, with a search for lower electronic states (28 atoms): 16 s on one H100.", "ωB97M-V single point of a molecule in the DFT code, with a search for lower electronic states (28 atoms): 84 s on 16 vCPUs (AMD EPYC).", "HSE06-D3(BJ) single point of a molecule in the DFT code, with a search for lower electronic states (16 atoms): 56 s on 8 vCPUs (AMD EPYC).", "ωB97M-V single point of a molecule in the DFT code, with a search for lower electronic states (16 atoms): 62 s on 8 vCPUs (AMD EPYC)."]}